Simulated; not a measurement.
{"formula": "La2SnSe", "space_group": "I4_1/amd", "property": "orbital make-up of the electronic states", "method": {"name": "r²SCAN+rVV10, with Löwdin's projections of the states", "program": "our DFT code", "known_error": "In our tests on 61 crystals, our DFT code and VASP agreed within 0.05 eV on a centre and 1 point on a share nine times in ten, but another choice of orbitals often changes a share by 10 to 60% of itself, and typically moves a centre by 0.1 eV, or by 0.3 for an early metal's d and 0.7 for a metal's p."}, "notes": ["Our DFT code projects the states on free atoms' orbitals, made orthogonal by Löwdin's method, and our own script averages over energy, so counts and shares are approximate.", "A shell's centre is the mean energy of the middle 80% of its filled states, over all its element's atoms, and its marks are the means around their 10% and 90% points. Its count includes its share of the bonds, so a formally empty shell has one too.", "Energies are from the Fermi level, and states are counted down to −12 eV, or −17 for La 5d, Sn 5s, Sn 5p and Se 4p. A shell may have gaps between its marks, so its centre is a mean and needn't be a level. Weight in a distant band can pull a mark far out, and the centre too.", "Densities of states are of both spins, and are converged to about 5%, except beside narrow peaks and in dips. Those at the Fermi level are averaged over about 0.1 eV, so beside a steep edge they take in its tail.", "The rest of the states lies in shells that aren't named, such as most elements' outer s, or in no orbital, as between the atoms. Most metals' empty p shells aren't projected on, so their neighbours' counts and shares take in part of that weight.", "The d shell of La is wide enough to take in part of the neighbours' states, so its weight in the filled states and at the Fermi level can be too high.", "The f shell of La is empty in the free atom, so its count is mixed in from other states, and its weight in the filled states and at the Fermi level depends much on the projection.", "These states are calculated without spin–orbit coupling, which would split Se 4p and Sn 5p."], "structure": {"origin_choice": 2, "cell": {"a": 6.344, "c": 12.69}, "sites": [["La", "8e", 0, 0.25, 0.1295], ["Sn", "4a", 0, 0.75, 0.125], ["Se", "4b", 0, 0.25, 0.375]], "relaxed_in": "r²SCAN+rVV10", "starting_structure": "a calculated one from the Alexandria database"}, "values": {"filled_shells": {"La 5d": {"electrons_per_atom": 2.0, "centre_eV": -2.14, "lower_mark_eV": null, "upper_mark_eV": -0.5}, "La 4f": {"electrons_per_atom": 0.1, "centre_eV": -1.49, "lower_mark_eV": -4.0, "upper_mark_eV": -0.2}, "Sn 5s": {"electrons_per_atom": 1.3, "centre_eV": -6.54, "lower_mark_eV": -7.0, "upper_mark_eV": -5.7}, "Sn 5p": {"electrons_per_atom": 2.9, "centre_eV": -1.08, "lower_mark_eV": -2.0, "upper_mark_eV": -0.4}, "Se 4p": {"electrons_per_atom": 4.6, "centre_eV": -3.59, "lower_mark_eV": -4.1, "upper_mark_eV": -3.0}}, "states_at_the_fermi_level_per_eV_per_atom": 0.22, "mean_states_per_eV_per_atom_in_ranges_from_the_fermi_level": {"−1.5 to 0 eV": 0.78, "−0.3 to 0 eV": 0.35, "0 to 0.3 eV": 0.19, "0 to 1.5 eV": 0.49}, "shares_at_the_fermi_level_percent": {"La 5d": 47, "Sn 5p": 35, "La 4f": 10, "Se 4p": 3, "the rest": 4}, "states_at_the_fermi_level_per_eV_per_atom_of_its_element": {"La 5d": 0.21, "La 4f": 0.045, "Sn 5s": 0.001, "Sn 5p": 0.31, "Se 4p": 0.03}}, "ground_state": {"method": "r²SCAN+rVV10", "program": "our DFT code", "energy_above_hull_meV_per_atom": 11, "magnetic_order": "none"}, "notes_on_the_results": {"notes": ["Part of La 5d lies far down, among the s bands, which pull its lower mark down to −6.6 eV, so that isn't given as a value.", "Within 1.5 eV of the Fermi level the density of states, per eV and atom and averaged over about 0.1 eV, is highest (1.18) at −1.00 eV. It stays above half of that from −1.88 to −0.28 eV, which reaches beyond those 1.5 eV. Within 1.5 eV of the Fermi level it is lowest (0.19) at +0.10 eV."]}, "run_times": {"this_property": ["Our DFT code, r²SCAN+rVV10 single point with density of states (8 atoms, 6×6×6 k-mesh, 12×12×12 k-mesh for the density of states): 25 s on 16 vCPUs (AMD EPYC)."]}}